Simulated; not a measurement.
{"formula": "TiVP", "space_group": "Pnma", "property": "surface energy and work function", "of": {"face": "(1 0 0)", "termination": "half a plane of P, with V at 0.74 Å beneath it as cut"}, "method": {"name": "r²SCAN on a slab", "program": "dft", "known_error": "In our r²SCAN tests, work functions were 0.2 eV too low on average and up to 0.7 (37 faces of 16 crystals), and five elements' mean surface energies within 21% of measurement; compounds' are untested."}, "notes": ["The surface stress is rough: in our test on one face of a metal, it went from 0.8 to 1.9 N/m with the mesh and the thickness.", "The cut leaves half of one plane on each side, and a face that ends in a whole plane can have very different values.", "The cut breaks 23.5 Ti–V (2.77 to 3.13 Å), 19.6 Ti–P (2.53 to 2.70 Å), 15.7 V–P (2.37 to 2.48 Å) and 7.8 Ti–Ti (3.41 Å) bonds per nm², for the two new faces together.", "The slab is bare and stoichiometric. A learned potential (PET-OMat) chose its cut and starting positions, from which r²SCAN relaxed it. A reconstruction may have been missed, and no other thickness was tried."], "values": {"surface_energy_J_per_m2": 2.6, "work_function_eV": 4.53, "tensile_surface_stress_averaged_over_directions_N_per_m": 2.7, "outer_atoms_move_out_from_slab_middle_A": {"P": {"least": -0.17, "greatest": -0.01}}}, "structure": {"cell": {"a": 6.332, "b": 3.34, "c": 7.632}, "sites": [["Ti", "4c", 0.0439, 0.25, 0.1677], ["V", "4c", 0.1329, 0.25, 0.5591], ["P", "4c", 0.2534, 0.25, 0.8601]], "relaxed_in": "r²SCAN", "starting_structure": "a calculated one from the Materials Project", "slab": {"atoms": 48, "thickness_A": 12.7, "surface_cell": {"a": 6.68, "b": 7.63, "gamma": 90.0}}}, "ground_state": {"method": "r²SCAN", "program": "dft", "energy_above_hull_meV_per_atom": 0, "magnetic_order": "none"}, "notes_on_the_results": {"notes": ["Another cut of this face gives 2.84 J/m², as the mean of its two sides."]}, "run_times": {"this_property": ["The learned potential PET-OMat, first guess at the structure, which DFT may not use (12 atoms): 8 s on 4 vCPUs (AMD EPYC).", "The learned potential PET-OMat, screening and relaxations of candidate slabs, 3 runs (at most 112 atoms): from 34 s (1 face) to 4.9 min (14 faces) on 16 vCPUs (AMD EPYC), summing to 6.0 min.", "r²SCAN relaxation in a fixed cell, 3 runs (cell with vacuum, 6 steps): from 52 s (60 atoms, 20 k-points) to 87 s (48 atoms, 30 k-points) on 16 vCPUs, summing to 3.3 min.", "r²SCAN relaxation in a fixed cell (24 atoms, 66 k-points, cell with vacuum, 4 steps): 88 s on 4 vCPUs (Intel Xeon 6975P-C).", "r²SCAN single point, 4 runs: from 55 s (12 atoms, 1,377 k-points) to 3.6 min (60 atoms, 48 k-points, cell with vacuum) on 4 vCPUs, summing to 10 min.", "r²SCAN single point, 4 runs: from 15 s (12 atoms, 1,496 k-points) to 94 s (48 atoms, 72 k-points, cell with vacuum) on 16 vCPUs, summing to 3.2 min.", "Together these used 4.1 vCPU-hours.", "These runs were for 4 cuts of its faces together."]}}